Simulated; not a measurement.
{"formula": "VWPt14", "space_group": "P4/mmm", "property": "altermagnetism and spin splitting", "method": {"name": "r²SCAN", "program": "dft", "known_error": "Its classing of a given order agreed with a second analysis for all 137 antiferromagnets in our tests, so it is as sure as the calculated order and structure."}, "notes": ["The values leave out spin–orbit coupling.", "The remaining notes are on the crystal's structure and ground state.", "r²SCAN can give a metal moments that are too large, or that the real one lacks, and can choose the wrong order."], "structure": {"cell": {"a": 5.535, "c": 7.91}, "sites": [["V", "1a", 0, 0, 0], ["W", "1c", 0.5, 0.5, 0], ["Pt", "1b", 0, 0, 0.5], ["Pt", "1d", 0.5, 0.5, 0.5], ["Pt", "2e", 0, 0.5, 0.5], ["Pt", "2f", 0, 0.5, 0], ["Pt", "8r", 0.2501, 0.2501, 0.2401]], "relaxed_in": "r²SCAN", "starting_structure": "a calculated one from the Alexandria database"}, "values": {"is_altermagnet": false, "largest_spin_moment_within_a_sphere_μB": 1.41}, "ground_state": {"method": "r²SCAN", "program": "dft", "energy_above_hull_meV_per_atom": 24, "magnetic_order": "antiferromagnetic"}, "notes_on_the_results": {"notes": ["In the calculated order, spins are parallel out to 7.83 Å, and opposed in all of the V–V pairs at 7.91 Å and in all at 9.65 Å. The real crystal's pattern can be another.", "It isn't an altermagnet, since a translation takes one spin's atoms to the other's, which makes the two spins' bands the same at every k-point. None of the orders that were searched is one."]}}